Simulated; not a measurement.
{"formula": "Na2NiV2O4F6·2H2O", "space_group": "P2_1/c", "property": "Bader charges", "method": {"name": "r²SCAN+U (U = 2.4 eV on Ni and 1 eV on V), with Bader's analysis of the density", "program": "our DFT code", "known_error": "In our tests on over 100 crystals, our DFT code's and VASP's mean charges of an element differed by 0.01 e in the median, and by about 0.3 e at most, in perchlorates, where our DFT code's match a calculation with all the electrons."}, "notes": ["Sites are numbered by element in the order of the structure's list, and are given only where an element's atoms differ by 0.05 e or more.", "A Bader charge is not an oxidation state: in a salt it's usually smaller, and in an alloy it also counts how the atoms share the space.", "Our own script averages the atoms' charges, and gives any maximum of the density on a bond between two like atoms of a non-metal or metalloid to those atoms.", "The remaining notes are on the crystal's structure and ground state.", "In our tests on oxides of divalent Mn or Ni, the gap in r²SCAN with a U was mostly too narrow, by up to 1.8 eV.", "r²SCAN+U can choose the wrong magnetic order, or give one to a crystal that really has none."], "caution": "The crystal's structure or ground state is in some doubt; see the notes after the results.", "values": {"mean_charges_e": {"Na": 0.91, "Ni": 1.45, "V": 2.4, "O": -1.02, "H": 0.64, "F": -0.75}, "charges_of_unlike_sites_e": {"O1": -1.21, "O2": -0.88, "O3": -0.96, "F1": -0.72, "F2": -0.75, "F3": -0.79}, "mean_basin_volumes_Å3": {"Na": 8.1, "Ni": 8.7, "V": 6.4, "O": 15.0, "H": 1.8, "F": 13.9}}, "structure": {"cell": {"a": 8.148, "b": 5.217, "c": 10.263, "beta": 89.33}, "sites": [["Na", "4e", 0.4525, 0.0414, 0.8366], ["Ni", "2a", 0, 0, 0], ["V", "4e", 0.2875, 0.5314, 0.9905], ["O", "4e", 0.0447, 0.56, 0.6968], ["O", "4e", 0.1384, 0.1718, 0.5098], ["O", "4e", 0.2035, 0.6917, 0.449], ["H", "4e", -0.0072, 0.5944, 0.2579], ["H", "4e", 0.1616, 0.5687, 0.7153], ["F", "4e", 0.3216, 0.6238, 0.163], ["F", "4e", 0.3423, 0.0652, 0.3172], ["F", "4e", 0.4722, 0.2242, 0.5297]], "relaxed_in": "r²SCAN+U (U = 2.4 eV on Ni and 1 eV on V)", "starting_structure": "a calculated one from the Materials Project"}, "ground_state": {"method": "r²SCAN+U", "program": "our DFT code", "energy_above_hull_meV_per_atom": 0, "magnetic_order": "ferromagnetic", "kind_of_order_is_decided_in_this_method": false}, "notes_on_the_results": {"notes": ["The remaining notes are on the crystal's structure and ground state.", "The magnetic order is undecided, since the lowest states are too close to rank with confidence."]}, "run_times": {"this_property": ["Our DFT code, r²SCAN+U single point with Bader charges (42 atoms, 96 k-points, spin-polarised): 2.7 min on 16 vCPUs (AMD EPYC)."]}}